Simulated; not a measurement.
{"formula": "Ag3BiSe3", "space_group": "R3c", "property": "band gap", "method": {"name": "HSE06, without phonons or spin–orbit coupling, but for the values that name the coupling", "program": "dft", "known_error": "In our tests on 56 compounds of Tl, Pb or Bi, HSE06 without spin–orbit coupling missed the measured gap by 0.5 eV on average, and was usually too wide."}, "notes": ["HSE06's band edges were sought on its k-mesh, at points where the ground state's bands lie at or near their edges, and where its own levels pointed to a narrower gap. So a place that symmetry doesn't fix is usually taken from those bands, and is only rough.", "The change that spin–orbit coupling makes to the gap is from HSE06 made self-consistent with it.", "In our tests on 16 gaps under 4 eV, HSE06 with the coupling was 0.2 eV narrower than measured on average, and it can be 1 eV narrower in an ionic crystal.", "Coordinates of k are in the reciprocal axes of the conventional cell."], "structure": {"cell": {"a": 11.774, "c": 8.393}, "sites": [["Ag", "18b", 0.029, 0.3995, 0], ["Bi", "6a", 0, 0, 0.1716], ["Se", "18b", 0.2065, 0.4448, 0.6548]], "relaxed_in": "r²SCAN+rVV10", "starting_structure": "a calculated one, made by putting other elements into a structure from the Materials Project or the Crystallography Open Database and relaxing it with the learned potential PET-OMat"}, "values": {"band_gap_eV": 1.05, "gap_type": "indirect", "valence_top_at": "Γ", "conduction_bottom_at": "near k = (0.51, 0, 0.09)", "least_direct_gap_eV": 1.66, "least_direct_gap_at": "near k = (0, 0, 0.33)", "band_gap_with_spin_orbit_eV": 0.7, "least_direct_gap_with_spin_orbit_eV": 1.18}, "ground_state": {"method": "r²SCAN+rVV10", "program": "dft", "energy_above_hull_meV_per_atom": 46, "band_gap_eV": 0.64, "band_gap_with_spin_orbit_eV": 0.31, "magnetic_order": "none"}, "run_times": {"this_property": ["HSE06 single point with band energies, 2 runs (14 atoms): 37 s (3×3×3 k-mesh, bands at 3 k-points) and 60 s (54 k-points, bands at 5 k-points) on 16 vCPUs (AMD EPYC).", "HSE06 single point (14 atoms, 54 k-points): 65 s on 16 vCPUs (AMD EPYC).", "HSE06+SOC single point with band energies (14 atoms, 3×3×3 k-mesh, bands at 3 k-points): 5.1 min on 32 vCPUs (AMD EPYC).", "Together these used 3.4 vCPU-hours."]}}